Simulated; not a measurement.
{"formula": "Pb2ZrTiO6", "space_group": "R3m", "property": "point defect", "of": {"defect": "P on O's site", "site": ["O", "9b", 0.1768, 0.8232, 0.7987]}, "method": {"name": "HSE06 supercell at one k-point, with the atoms relaxed from where r²SCAN left them after a search in PBEsol, and corrected for its size, with r²SCAN's changes of energy in a larger supercell of 130 atoms", "program": "VASP 6.6.1, with our DFT code for the band gap and the permittivities, and pydefect 0.10.1 for the correction", "known_error": "This sort of defect wasn't checked systematically, but donors' levels deeper than 0.1 eV were 0.3 eV from measured ones on average, and anion vacancies' 0.5 eV; those tests had no larger supercell and no relaxation in the hybrid. This method failed a later check on impurities of many sorts, though it would have passed without the cases in Ge. It missed 11 of 52 measured levels, and we allowed at most a fifth. With each missed one put at a band edge, it was off by 17% of the gap on average, and a guess of mid-gap by 24%. That leaves out 54 more, which it hadn't settled or hadn't been run for. Of the 33 in hosts other than Ge it missed 2, and was off by 9%, against that guess's 24%."}, "notes": ["In such a compound of Pb and Ti, HSE06's gap may be too wide as well as too narrow, and the levels' depths err with it.", "The remaining notes are on the crystal's structure and ground state.", "In a wide-gap oxide of Ti, V, Nb, Ta, Mo or W, the gap in r²SCAN is typically 0 to 15% below the measured edge of absorption, by our tests."], "caution": "Some of these results are doubtful; see the notes after them.", "structure": {"cell": {"a": 5.735, "c": 14.245}, "sites": [["Pb", "3a", 0, 0, 0], ["Pb", "3a", 0, 0, 0.4975], ["Zr", "3a", 0, 0, 0.7296], ["Ti", "3a", 0, 0, 0.2297], ["O", "9b", 0.1667, 0.8333, 0.2936], ["O", "9b", 0.1768, 0.8232, 0.7987]], "relaxed_in": "r²SCAN", "starting_structure": "a calculated one from the Materials Project"}, "values": {"host_band_gap_eV": 3.9, "stable_charges": [3, -1], "further_charges_may_be_stable": true, "transition_levels": [{"charges": "+3/-1", "above_valence_band_eV": 2.4, "below_conduction_band_eV": 1.5}]}, "ground_state": {"method": "r²SCAN", "program": "our DFT code", "energy_above_hull_meV_per_atom": 31, "magnetic_order": "none"}, "notes_on_the_results": {"notes": ["Charges from +3 to −1 were calculated, in a supercell of 60 atoms whose images lie 10.0 Å apart. There, at one mean-value k-point, away from Γ, VASP relaxed 49 defect structures with PBEsol, and then, with r²SCAN, the best at each charge that the defect held. A relaxation stops, often at its first step in the second functional, once it is predicted to gain under 4 meV more in the first or 8 meV in the second, and that gain is counted. One that runs out of steps may have up to 50 meV left. The size correction (after Kumagai and Oba) uses a static permittivity of 30 to 171 by axis. Each of two sites of O had its own search through the charges. The numbers here are for the site O2, on which the defect costs least in r²SCAN, to within 0.05 eV, at a charge of +3.", "VASP then relaxed the perfect cell and five of the defect's structures in HSE06, on the same lattice. The perfect cell's atoms moved by up to 0.03 Å, which gained 0.04 eV, and the defect's structures were given the same moves beforehand. The valence-band top is the perfect cell's highest level, moved by r²SCAN's step from its k-point to the true top. The gap of 3.90 eV is HSE06's by our DFT code on r²SCAN's structure, plus the 0.02 eV by which relaxing widened it at the cell's k-point. These values leave out spin–orbit coupling, which narrows the ground state's gap by 0.04 eV.", "With r²SCAN, VASP also relaxed the states that are stable or nearly so in a larger supercell, of 130 atoms whose images lie 12.8 Å apart, and corrected them likewise. That changed their energies by −0.13 eV at +3, +0.14 eV at +2, +0.21 eV at +1, +0.11 eV at 0 and −0.05 eV at −1. HSE06 wasn't run in that cell, and its energies at those charges are given the same changes.", "As the Fermi level rises through the gap, the defect's charge goes from +3 to −1. (+3/−1) lies 2.40 eV above the valence-band top and 1.50 eV below the conduction-band bottom. It takes more than one electron at once (negative U), and there the charge +2 lies 0.86 eV higher, +1 lies 0.53 eV higher and 0 lies 0.77 eV higher.", "Counting from the valence-band top, the study from r²SCAN's energies, in HSE06's gap of 3.88 eV on r²SCAN's structure, has (+3/−1) at 2.30 eV.", "At a charge of −1, it has 1 Ti at 2.33 Å, 1 Zr at 2.46 Å and 3 Pb at 2.69 to 2.84 Å, where O had 1 Zr at 2.01 Å, 1 Ti at 2.10 Å and 3 Pb at 2.41 to 2.91 Å, and lies 0.4 Å off the site. At a charge of +3, it has 2 O at 1.61 to 1.64 Å and 1 Ti at 2.27 Å, where O had 1 Zr at 2.01 Å, 1 Ti at 2.10 Å and 1 Pb at 2.41 Å (of which 1 Pb is now 2.69 Å away and 1 Zr is now 3.02 Å away), and lies 1.1 Å off the site, and one Pb atom has moved 1.0 Å away from the defect's site.", "At a charge of +1 it can rearrange, but the best such structure that was found misses being stable by 0.53 eV where it comes nearest: it has 1 O at 1.70 Å and 1 Ti at 2.29 Å, where O had 1 Zr at 2.01 Å, 1 Ti at 2.10 Å and 1 Pb at 2.41 Å (of which 1 Pb is now 2.75 Å away and 1 Zr is now 2.65 Å away), and lies 0.6 Å off the site, and one Pb atom has moved 0.8 Å off its site.", "The defect's own relaxation in HSE06 gained 0.06 eV at +3, 0.08 eV at +2, 0.07 eV at +1, 0.08 eV at 0 and 0.10 eV at −1.", "At a charge of +3, +2, 0 and −1 at least one starting structure didn't settle, or rearranged the whole cell, and is left out.", "The levels on the other site are only for information, and are from r²SCAN's energies in the first supercell, counted from HSE06's valence-band top. On O1 it costs 0.14 eV more in mid-gap, and has (+3/−1) at 2.22 eV.", "No charge more positive than +3 was calculated, though it may reach one, so a level may be missing. Only the nearest neighbours are listed, so longer bonds may be left out. An element's sites are numbered in the order in which the structure lists them.", "The functionals r²SCAN and HSE06 agree that this defect can turn positive (a donor level) or negative (an acceptor level), and that it is stable at a charge of +3 and −1. A level counts here however deep it is, and needn't dope the crystal. Further charges may be stable in each. The defect has no settled list of charges in DD-RSH-CAM. The one level that can be compared is (+3/−1): r²SCAN and HSE06 put it 59% and 62% of the way up their gaps, and differ by 3% of the gap. Levels that aren't settled in DD-RSH-CAM are left out of this comparison, and the functionals may differ more on those. These results aren't independent: each hybrid starts from r²SCAN's structures and spins and tries no other charge, and r²SCAN takes HSE06's band edges.", "The remaining notes are on the crystal's structure and ground state.", "Another structure of this formula, one from the Materials Project in space group P4mm, lies 10 meV per atom below the crystal."]}, "run_times": {"this_property": ["Our DFT code, r²SCAN single point (10 atoms, 4×4×4 k-mesh): 6 s on 4 vCPUs (AMD EPYC).", "Our DFT code, HSE06 single point with band energies (10 atoms, 50 k-points, bands at 3 k-points): 34 s on 16 vCPUs (AMD EPYC).", "Our DFT code, r²SCAN single point with band energies (10 atoms, 5×5×5 k-mesh, bands at 4 k-points): 7 s on 4 vCPUs (AMD EPYC).", "Our DFT code, r²SCAN DFPT Γ-point phonons, permittivity and Born charges with their ground state (10 atoms, 4×4×4 k-mesh, further k-points of its own for the field's response): 17 s on 16 vCPUs (AMD EPYC).", "Our DFT code, r²SCAN DFPT Γ-point phonons with their ground state (10 atoms, 320 k-points): 36 s on 16 vCPUs (AMD EPYC).", "pydefect, finite-size charge corrections, 60 runs: 2 to 4 s each on 4 vCPUs, summing to 2.4 min.", "Its runs, timed or not, include those on the perfect crystal, and the semilocal search for the defect's structures."]}}